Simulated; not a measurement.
{"formula": "Zr2Rh2Ag", "space_group": "P4/mbm", "property": "orbital make-up of the electronic states", "method": {"name": "r²SCAN, with Löwdin's projections of the states", "program": "our DFT code", "known_error": "In our tests on 61 crystals, our DFT code and VASP agreed within 0.05 eV on a centre and 1 point on a share nine times in ten, but another choice of orbitals often changes a share by 10 to 60% of itself, and typically moves a centre by 0.1 eV, or by 0.3 for an early metal's d and 0.7 for a metal's p."}, "notes": ["Our DFT code projects the states on free atoms' orbitals, made orthogonal by Löwdin's method, and our own script averages over energy, so counts and shares are approximate.", "A shell's centre is the mean energy of the middle 80% of its filled states, over all its element's atoms, and its marks are the means around their 10% and 90% points. Its count includes its share of the bonds, so a formally empty shell has one too.", "Energies are from the Fermi level, and states are counted down to −12 eV, or −17 for Zr 4d. A shell may have gaps between its marks, so its centre is a mean and needn't be a level. Weight in a distant band can pull a mark far out, and the centre too.", "Densities of states are of both spins, and are converged to about 5%, except beside narrow peaks and in dips. Those at the Fermi level are averaged over about 0.1 eV, so beside a steep edge they take in its tail.", "The rest of the states lies in shells that aren't named, such as most elements' outer s, or in no orbital, as between the atoms. Most metals' empty p shells aren't projected on, so their neighbours' counts and shares take in part of that weight."], "values": {"filled_shells": {"Zr 4d": {"electrons_per_atom": 2.9, "centre_eV": -2.62, "lower_mark_eV": -4.9, "upper_mark_eV": -0.3}, "Rh 4d": {"electrons_per_atom": 8.3, "centre_eV": -2.89, "lower_mark_eV": -4.5, "upper_mark_eV": -1.6}, "Ag 4d": {"electrons_per_atom": 9.8, "centre_eV": -4.92, "lower_mark_eV": -5.4, "upper_mark_eV": -3.4}}, "states_at_the_fermi_level_per_eV_per_atom": 0.61, "mean_states_per_eV_per_atom_in_ranges_from_the_fermi_level": {"−1.5 to 0 eV": 0.51, "−0.3 to 0 eV": 0.66, "0 to 0.3 eV": 0.57, "0 to 1.5 eV": 0.66}, "shares_at_the_fermi_level_percent": {"Zr 4d": 59, "Rh 4d": 20, "Ag 4d": 1, "the rest": 20}, "states_at_the_fermi_level_per_eV_per_atom_of_its_element": {"Zr 4d": 0.9, "Rh 4d": 0.3, "Ag 4d": 0.04}}, "structure": {"cell": {"a": 7.532, "c": 3.199}, "sites": [["Zr", "4g", 0.1631, 0.6631, 0], ["Rh", "4h", 0.3637, 0.8637, 0.5], ["Ag", "2b", 0, 0, 0.5]], "relaxed_in": "r²SCAN", "starting_structure": "a calculated one from the Alexandria database"}, "ground_state": {"method": "r²SCAN", "program": "our DFT code", "energy_above_hull_meV_per_atom": 74, "magnetic_order": "none"}, "notes_on_the_results": {"notes": ["Within 1.5 eV of the Fermi level the density of states, per eV and atom and averaged over about 0.1 eV, is highest (1.10) at the upper end of that range. Within 1.5 eV of the Fermi level it is lowest (0.35) at −1.25 eV."]}, "run_times": {"this_property": ["Our DFT code, r²SCAN single point with density of states (10 atoms, 275 k-points, 1,701-point k-mesh for the density of states): 15 s on 16 vCPUs (AMD EPYC)."]}}